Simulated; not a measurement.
{"formula": "Ni2AuTe3", "space_group": "P-3m1", "property": "electric field gradients and quadrupole couplings", "method": {"name": "r²SCAN", "program": "our DFT code", "known_error": "These runs use's own PAW data, which differ from the ground state's."}, "notes": ["The gradients are for atoms at rest. Vzz is the tensor's principal value of largest size. A coupling is the size of eQVzz/h, for the isotope's tabulated quadrupole moment Q (Stone, IAEA, INDC(NDS)-0833, 2021). A site's number counts its element's sites in the structure's order.", "Spin–orbit coupling is left out, which can move the gradients at and beside Au and Te. In our tests it moved some heavy elements' by next to nothing, and Bi's in Bi₂Se₃ by over half."], "caution": "Some of these results are doubtful; see the notes after them.", "structure": {"cell": {"a": 7.603, "c": 5.146}, "sites": [["Ni", "1a", 0, 0, 0], ["Ni", "3e", 0.5, 0, 0], ["Au", "2d", "1/3", "2/3", 0.3114], ["Te", "6i", 0.1747, 0.8253, 0.7592]], "relaxed_in": "r²SCAN", "starting_structure": "a calculated one from the Alexandria database"}, "values": {"sites": {"Ni1": {"Vzz_1e21_V_per_m2": 1.4, "asymmetry": 0.0, "isotope": "61Ni", "quadrupole_coupling_size_MHz": 5.48, "highest_NQR_line_MHz": 2.74}, "Ni2": {"Vzz_1e21_V_per_m2": -2.88, "asymmetry": 0.23, "isotope": "61Ni", "quadrupole_coupling_size_MHz": 11.3, "highest_NQR_line_MHz": 5.7}, "Au": {"Vzz_1e21_V_per_m2": -5.35, "asymmetry": 0.0, "Vzz_axis": "along c", "isotope": "197Au", "quadrupole_coupling_size_MHz": 70.8, "highest_NQR_line_MHz": 35.4}, "Te": {"Vzz_1e21_V_per_m2": 19.5, "asymmetry": 0.59}}}, "ground_state": {"method": "r²SCAN", "program": "our DFT code", "energy_above_hull_meV_per_atom": 79, "magnetic_order": "none"}, "notes_on_the_results": {"notes": ["By Löwdin's projections in our DFT code, Au's d orbitals hold 9.78 electrons, and dxy + dx²−y² − (dxz + dyz)/2 − dz² is +0.02, with z along the axis of Vzz. These counts move charge from anions to cations, so they compare only between sites with like neighbours, and to about 0.03 electron. A positive imbalance makes Vzz more positive, but uneven p orbitals, which aren't counted, often outweigh it.", "The gradient at Au is less sure than the known error says. Those of linear gold(I) were 11 to 38% too small, and those of square-planar gold(III) up to 1.9 mm/s off, most of all where the measured one is near zero.", "The gradient at Ni1 and Ni2 is less sure than the known error says. In our repeats of gradients over 0.3 × 10²¹ V/m² that passed our other checks, our DFT code's and VASP's sizes differed by over a quarter at 17 of 48 sites of Ni, against 4% of the sites of most other elements.", "At Ni1, Ni2 and Te, a coarser mesh of k-points may change the gradient by up to a quarter, or by 0.04 × 10²¹ V/m² where it is small."]}, "run_times": {"this_property": ["Our DFT code, r²SCAN single point with electric field gradients (12 atoms, 975 k-points): 2.0 min on 4 vCPUs (Intel Xeon).", "Our DFT code, r²SCAN single point with electric field gradients on a coarser k-mesh as a check (12 atoms, 480 k-points): 1.9 min on 4 vCPUs (Intel Xeon).", "Our DFT code, r²SCAN single point (12 atoms, 480 k-points): 10 s on 16 vCPUs (AMD EPYC).", "Together these used 18 vCPU-minutes."]}}